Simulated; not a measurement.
{"formula": "Ge5Si11", "space_group": "P1", "property": "point defect", "of": {"defect": "interstitial H"}, "method": {"name": "r²SCAN supercell at one k-point, searched from several starting structures in PBEsol, corrected for its size, and set against HSE06's band edges", "program": "VASP 6.6.1, with our DFT code for the band edges and the permittivity, and pydefect 0.10.1 for the correction", "known_error": "Hydrogen's levels were 0.07 eV from measured ones on average in eight semiconductors; formation energies were 0.5 eV off for Schottky and Frenkel pairs, nearly all in halides, and a like calculation of neutral oxygen vacancies was 0.8 eV off."}, "notes": ["Charges from +1 to −1 were calculated, in a supercell of 64 atoms whose images lie 10.3 Å apart. There, at one mean-value k-point, away from Γ, VASP relaxed 14 defect structures with PBEsol, and then, with r²SCAN, the best at each charge that the defect held. A relaxation stops, often at its first step in the second functional, once it is predicted to gain under 4 meV more in the first or 8 meV in the second, and that gain is counted. One that runs out of steps may have up to 50 meV left. The size correction (after Kumagai and Oba) uses a static permittivity of 12.6 to 12.7 by axis.", "H₂ is taken as no richer than at 1000 K and 1 bar, and all else is at 0 K.", "Only its likeliest places were calculated, so a lower one may have been missed. Only the nearest neighbours are listed, so longer bonds may be left out."], "values": {"host_band_gap_eV": 1.08, "stable_charges": [1, -1], "transition_levels": [{"charges": "+1/-1", "above_valence_band_eV": 0.53, "below_conduction_band_eV": 0.55}], "formation_energy_with_fermi_level_at_valence_band_top_eV": {"+1": 1.66, "0": 2.42, "-1": 2.72}, "formation_energy_with_fermi_level_in_mid_gap_eV": 2.18, "growth_for_these_energies": {"favours_the_defect": "most", "chemical_potentials_from_elements_at_0_K_eV": {"H": -0.71}, "in_equilibrium_with": ["H₂ gas at 1000 K and 1 bar"]}, "capture_of_a_carrier": {"charge_before": 0, "captures": "hole", "zero_phonon_line_eV": 0.76, "relaxation_energy_eV": 0.03, "mean_phonon_energy_meV": null, "huang_rhys_factor": null, "classical_barrier_to_nonradiative_capture_eV": null, "emission_peak_if_radiative_eV": 0.73, "emission_width_at_300_K_eV": 0.09}}, "structure": {"cell": {"a": 6.746, "b": 10.303, "c": 10.304, "alpha": 81.78, "beta": 83.73, "gamma": 70.9}, "sites": [["Ge", "1a", 0, 0, 0], ["Ge", "1a", 0.0012, 0.2508, 0.2502], ["Ge", "1a", 0.0026, 0.8747, 0.3741], ["Ge", "1a", 0.3693, 0.6746, 0.7389], ["Ge", "1a", 0.3714, 0.4253, 0.4812], ["Ge", "1a", 0.3719, 0.0438, 0.6136], ["Ge", "1a", 0.4946, 0.4347, 0.6924], ["Ge", "1a", 0.5025, 0.1852, 0.4356], ["Ge", "1a", 0.8723, 0.7317, 0.5513], ["Ge", "1a", 0.8784, 0.3564, 0.674], ["Si", "1a", 0.0007, 0.6251, 0.1264], ["Si", "1a", 0.0001, 0.375, 0.8794], ["Si", "1a", 0.3711, 0.2931, 0.8656], ["Si", "1a", 0.3738, 0.547, 0.1103], ["Si", "1a", 0.3793, 0.17, 0.2312], ["Si", "1a", 0.3799, 0.7965, 0.3584], ["Si", "1a", 0.379, 0.9192, 0.9876], ["Si", "1a", 0.4967, 0.8105, 0.562], ["Si", "1a", 0.4994, 0.3132, 0.0637], ["Si", "1a", 0.4984, 0.0608, 0.8182], ["Si", "1a", 0.5018, 0.9369, 0.188], ["Si", "1a", 0.502, 0.5654, 0.3093], ["Si", "1a", 0.5016, 0.6868, 0.9424], ["Si", "1a", 0.8707, 0.2367, 0.0467], ["Si", "1a", 0.8692, 0.9836, 0.7971], ["Si", "1a", 0.8729, 0.8577, 0.1716], ["Si", "1a", 0.8732, 0.4874, 0.2966], ["Si", "1a", 0.874, 0.608, 0.9261], ["Si", "1a", 0.878, 0.1089, 0.4239], ["Si", "1a", 0.9922, 0.7503, 0.7564], ["Si", "1a", 0.9958, 0.4991, 0.4983], ["Si", "1a", 0.9956, 0.1209, 0.6269]], "relaxed_in": "r²SCAN", "starting_structure": "a calculated one from the Open Quantum Materials Database"}, "ground_state": {"method": "r²SCAN", "program": "our DFT code", "energy_above_hull_meV_per_atom": 7, "magnetic_order": "none"}, "notes_on_the_results": {"notes": ["Aligned by the mean electrostatic potential, HSE06's valence-band top lies 0.22 eV below r²SCAN's, and its conduction-band bottom 0.11 eV above r²SCAN's, whose gap is 0.75 eV with the supercell's settings. Unless it is said below, a deep level stays put while those edges move, so its depth changes by that edge's shift.", "The level (+1/−1) takes more than one electron at once (negative U), and there the charge 0 lies 0.23 eV higher.", "At a charge of +1, it has 1 Si at 1.55 Å and 1 Ge at 1.67 Å. At a charge of −1, it has 1 Si at 1.66 Å.", "At a charge of 0 the defect can capture a hole from the valence-band top, which frees 0.76 eV. The atoms then move, by 0.5 amu^½ Å in mass-weighted distance, and give 0.03 eV to phonons, so the emission peaks at 0.73 eV. They relax too little within the cell for the phonons' energy to be told from noise, but by a classical estimate the band is 0.09 eV wide at half its height at 300 K. As it came, that energy is 43 meV, for a Huang–Rhys factor of 0.6, which is only for information. The two states' parabolas cross 4.8 eV up, which is the classical barrier to capture without light. Any error in HSE06's gap passes into these energies. This capture is at the level (+1/0), 0.76 eV above the valence-band top and 0.32 eV below the conduction-band bottom. That isn't among the levels above, since the state at a charge of 0 misses being stable by 0.23 eV where it comes nearest. In that state, with one unpaired electron and 47% of the atoms' spin on one Ge and one Si, it has 1 Si at 1.58 Å and 1 Ge at 1.69 Å. With so little relaxation the barrier can't be told from noise either. In our tests in GaN, this method's emission peaks were 0.15 to 0.9 eV too low.", "The remaining notes are on the crystal's structure and ground state.", "At its size, the gap in r²SCAN is typically 20 to 40% too narrow, by our tests, and can be under half the real one."]}, "run_times": {"this_property": ["Our DFT code, r²SCAN single point (32 atoms, 18 k-points): 14 s on 16 vCPUs (AMD EPYC).", "Our DFT code, HSE06 single point with band energies (32 atoms, 16 k-points, bands at 7 k-points): 7.6 min on 32 vCPUs (AMD EPYC).", "Our DFT code, r²SCAN single point with band energies (32 atoms, 32 k-points, bands at 4 k-points): 20 s on 16 vCPUs (AMD EPYC).", "Our DFT code, r²SCAN DFPT Γ-point phonons, permittivity and Born charges with their ground state (32 atoms, 40 k-points, 105-point k-mesh for the density and further k-points of its own for the field's response): 24 min on 16 vCPUs (AMD EPYC).", "pydefect, finite-size charge corrections, 16 runs: 2 to 3 s each on 4 vCPUs (AMD EPYC), summing to 36 s.", "Its runs, timed or not, include those on the perfect crystal, and any on an element, but not those behind its hull of competing phases."]}}